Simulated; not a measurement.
{"step": "Al(N(CH3)2)3Cl* → Al(N(CH3)2)2Cl* + N(CH3)2*", "face": "D0₂₃-ZrAl₃(110)", "about": "Part of a network of reactions for the thermal atomic layer deposition of ZrAl3 on itself. The slab was cut from the crystal at rev-vdW-DF2's lattice (a = 4.007, c = 17.296 Å), and is 8.6 Å thick, with its lowest 57% of atoms held and Al outermost. In rev-vdW-DF2 it had the lowest surface energy of 26 endings of 5 low-index faces that aren't polar, each in its smallest cell, at chemical potentials midway between those of the film's equilibria with its two neighbouring solids. In rev-vdW-DF2's tests of this slab with Cl, CO and an adatom, a finer k-mesh than the energies' moved an energy of adsorption by up to 0.03 eV (1.9%), a wider cell (where the site was the same) by 0.01 eV (0.7%), and more held layers by 0.05 eV (3.6%), where the percentages are of those energies' mean size. The film is taken to be this form of the crystal, though it may grow in another, or be amorphous.", "method": "Plane-wave PAW DFT in our DFT code. rev-vdW-DF2 made the structures and vibrations, from starts that learned potentials proposed, and r²SCAN+rVV10, optB88-vdW and RPBE are single points on those structures. optB88-vdW is close kin to rev-vdW-DF2, so their agreement shows little, and RPBE has no dispersion, so it binds large fragments too weakly. A star marks what is adsorbed. Each fragment is alone in its cell on a clean face, where a film that grows is crowded and rough. Energies are electronic, with no zero-point energy unless they say so. The slab is Al110Zr30, with its lowest 80 atoms held, in a cell of 2.45 nm² by 27.5 Å, with a dipole correction. Its k-mesh is 2×2 shifted for structures and 2×2 shifted for energies, which are extrapolated from a Gaussian smearing of 0.2 eV. Each energy had a search for lower electronic states. rev-vdW-DF2's also tested for a magnet, and the other methods have spin only where it found one. Wavenumbers are with the slab held still, so by the reduced mass the stretch of a bond to one of its atoms is too low, by up to about half where that atom is much the lighter. Reactants and products are each at their lowest found, and apart, from runs that aren't among those timed here. Atoms count as bonded within 1.22 times the sum of their covalent radii plus 0.1 Å, and hollows of different stacking aren't told apart.", "search": "The learned potential PET-MAD began 18 scans and 40 guesses with the bonds half made, and refined the lowest, which it also tried at 24 other places. Another learned potential climbed from 32 copies of the lowest tops. DFT tried 3 of the lowest paths, and a lower one may exist. Moves between sites and conformers are taken to be faster than the step. One calculator jumped between all these structures, which is the likely cause of any warning on its trajectory's energy.", "known_errors": ["Against 15 barriers of small molecules on Ru, Rh, Ir and NiAl, derived from measurements (three are those of functionals that match molecular beams, one of them RPBE), the mean absolute error was 0.41 eV (46% of the mean size) in rev-vdW-DF2, 0.50 (55%) in r²SCAN+rVV10, 0.35 (39%) in optB88-vdW and 0.16 (18%) in RPBE. On average rev-vdW-DF2 put the 7 from the gas 0.56 eV (77%) too low, the 5 splittings on the surface 0.29 eV (31%) too low and the 3 recombinations 0.28 eV (22%) too high. In rev-vdW-DF2, 29 differences between them of over 0.2 eV (0.87 on average) were 58% off, and 86% had the right sign. So rev-vdW-DF2 missed our pass mark (0.2 eV and 25%, with differences under 50% off and 85% right in sign). RPBE met it. Trends between faces are barely tested. No measured case had a halogen, a precursor or a large ligand, or was on Mo or a silicide.", "In all 26 whole reactions that were checked against tabulated enthalpies (of metal halides, carbonyls and RuO₄), all four methods put the way from the gaseous precursor to the film too far uphill, by a mean 1.6 to 1.9 eV a molecule (47% to 57% of the mean size). Their spread doesn't show this error, and how it's shared among the steps is unknown.", "A random 162 steps were searched again on PET-MAD alone, about three times as hard and from another seed. In rev-vdW-DF2 its top was over 0.1 eV lower (about 14% of a typical barrier) in 24, and that much higher in 11. Only 10 of the lower ones were converged saddles that lead to the products, and those were at most 0.5 eV lower.", "As a test of the program alone, VASP made r²SCAN+rVV10 single points on the same structures for 1099 steps of smaller fragments without spin. Its barriers differed from our DFT code's by a mean 0.004 eV (0.6% of their mean size), and by at most 0.03."], "outcome": "The top is a saddle that was converged on DFT's forces, with a negative curvature along its mode. DFT relaxations from its two sides gave the structures before and after it. Those could stop at 0.05 eV/Å, so either may be a shelf and no true minimum.", "top_above_the_reactants_eV": {"rev-vdW-DF2": 0.34, "r²SCAN+rVV10": 0.41, "optB88-vdW": 0.38, "RPBE": 0.34, "range": "0.07 eV, 19% of their mean size (0.07 eV without RPBE)"}, "reaction_energy_eV": {"rev-vdW-DF2": -1.22, "r²SCAN+rVV10": -1.27, "optB88-vdW": -1.11, "RPBE": -1.41, "range": "0.30 eV, 24% of their mean size (0.16 eV without RPBE)", "signs": "agree"}, "rates": {"about": "By transition-state theory, at kT/h over the highest in free energy of the top and the two sides, with no tunnelling, diffusion or count of equivalent paths. Where two fragments meet, a constant is per site, and is to be multiplied by both coverages. The adsorbate's atoms vibrate harmonically on a rigid slab, with imaginary modes and those under 50 cm⁻¹ raised to that, which understates the entropy of what is loosely bound.", "°C": [200, 300, 400], "forward": {"rev-vdW-DF2_zero_point_change_to_the_top_eV": -0.05, "rev-vdW-DF2_prefactor_over_the_top_at_300_°C_per_s": "5.6e+12", "log10_rate_constant_per_s": {"rev-vdW-DF2": [9.7, 10.2, 10.6], "r²SCAN+rVV10": [9.0, 9.7, 10.1], "optB88-vdW": [9.2, 9.9, 10.3], "RPBE": [9.7, 10.2, 10.6], "range": [0.7, 0.5, 0.5], "range_without_RPBE": [0.7, 0.5, 0.5]}}, "backward": {"rev-vdW-DF2_zero_point_change_to_the_top_eV": -0.02, "rev-vdW-DF2_prefactor_over_the_top_at_300_°C_per_s": "1.6e+12", "log10_rate_constant_per_s": {"rev-vdW-DF2": [-4.2, -1.3, 0.7], "r²SCAN+rVV10": [-5.4, -2.4, -0.2], "optB88-vdW": [-3.5, -0.8, 1.1], "RPBE": [-6.3, -3.1, -0.8], "range": [2.8, 2.3, 1.9], "range_without_RPBE": [1.9, 1.6, 1.3]}}}, "in_rev-vdW-DF2": {"apart": {"Al(N(CH3)2)3Cl*": "Al to 1 Al; N to 1 Al (×3)", "Al(N(CH3)2)2Cl*": "Al to 2 Al and 1 Zr; N to 1 Al (×2)", "N(CH3)2*": "N to 2 Al"}, "along_the_path": {"before": {"eV_against_the_top_on_the_structures_mesh": -0.31, "parting_Al1–N24_Å": 2.04, "bonded": "Al to 1 Al; N to 1 Al (×3)"}, "top": {"eV_against_the_top_on_the_structures_mesh": 0.0, "parting_Al1–N24_Å": 2.74, "bonded": "Al to 2 Al and 1 Zr; N to 1 Al (×3)"}, "after": {"eV_against_the_top_on_the_structures_mesh": -0.26, "parting_Al1–N24_Å": 3.93, "bonded": "Al to 2 Al and 1 Zr; N to 1 Al (×3)"}}, "at_the_top": {"bonds_to_the_slab_Å": {"Al1–Al(s)": [2.94, 3.02], "Al1–Zr(s)": [3.41], "N6–Al(s)": [1.99], "N15–Al(s)": [2.0], "N24–Al(s)": [1.9]}, "own_bonds_Å": {"Al1–N6": 2.03, "C2–N6": 1.48, "N6–C7": 1.49, "Al1–N15": 1.98, "C11–N15": 1.48, "N15–C16": 1.48, "C20–N24": 1.47, "N24–C25": 1.46, "Al1–Cl29": 2.21}, "bader_charge_e": -1.64, "bader_charges_e": {"Al1": 1.8, "C2": 0.27, "N6": -1.49, "C7": 0.29, "C11": 0.29, "N15": -1.51, "C16": 0.28, "C20": 0.32, "N24": -1.37, "C25": 0.32, "Cl29": -0.8}, "work_function_eV": {"clean": 4.21, "with_it": 4.17}, "d_band_centre_of_the_bonded_atoms_when_clean_eV": 1.24, "largest_move_of_a_slab_atom_Å": 0.25, "wavenumbers_cm-1": "85i 65 70 75 92 130 132 157 163 168 176 199 205 209 215 233 244 248 253 269 297 305 309 329 346 372 378 402 474 496 502 515 533 874 888 901 1004 1016 1022 1064 1065 1071 1077 1090 1092 1116 1129 1135 1191 1193 1201 1373 1375 1377 1391 1398 1401 1405 1406 1409 1423 1425 1426 1430 1438 1447 1448 1456 1463 2824 2852 2855 2857 2879 2908 2911 2923 2936 2946 2964 2967 2969 2973 2980 3011 3030 3051", "structure_Å": "Al1 0.00 0.00 1.90; C2 -2.52 1.23 2.26; H3 -2.36 1.36 3.34; H4 -1.99 2.04 1.73; H5 -3.60 1.34 2.05; N6 -2.02 -0.10 1.83; C7 -2.77 -1.09 2.65; H8 -2.43 -1.08 3.69; H9 -2.67 -2.10 2.24; H10 -3.85 -0.84 2.62; C11 -0.11 -2.92 2.59; H12 -1.09 -3.12 2.16; H13 -0.22 -2.63 3.65; H14 0.46 -3.87 2.54; N15 0.62 -1.88 1.83; C16 2.02 -1.91 2.28; H17 2.44 -2.93 2.14; H18 2.08 -1.66 3.36; H19 2.63 -1.21 1.71; C20 3.37 1.11 2.95; H21 3.87 0.23 2.50; H22 3.01 0.82 3.96; H23 4.13 1.90 3.07; N24 2.25 1.56 2.12; C25 1.72 2.78 2.73; H26 2.41 3.64 2.63; H27 0.76 3.08 2.26; H28 1.51 2.61 3.80; Cl29 0.08 0.32 4.09; Zr(s) 0.23 0.62 -1.44; Al(s) 0.39 -2.07 -0.15; Al(s) -2.19 -0.45 -0.12; Al(s) 2.44 1.58 0.23"}}, "notes": ["Whatever has over nine atoms other than H is in a wider cell than the rest. Each energy is taken against its own cell's clean slab."], "run_times": ["a search for a fragment's poses with the learned potential PET-MAD (169 atoms): 1,173 s on 16 vCPUs (AMD EPYC).", "a search for a step's saddles with the learned potential PET-MAD (169 atoms): 2,447 s on 16 vCPUs (Intel Xeon).", "rev-vdW-DF2 search for a saddle and its ends in our DFT code, with the learned potential PET-MAD choosing the steps, 2 runs (169 atoms): 1,012 to 1,022 s each on 16 vCPUs (AMD EPYC, Intel Xeon).", "rev-vdW-DF2 relaxation of a slab in our DFT code (140 atoms): 65 s on 16 vCPUs (AMD EPYC).", "rev-vdW-DF2 single point on a slab in our DFT code, with a search for lower electronic states, 3 runs (140 to 169 atoms): 54 to 387 s each on 16 vCPUs (AMD EPYC).", "r²SCAN+rVV10 single point on a slab in our DFT code, with a search for lower electronic states, 2 runs (140 to 169 atoms): 212 to 318 s each on 16 vCPUs (AMD EPYC, Intel Xeon).", "optB88-vdW single point on a slab in our DFT code, with a search for lower electronic states, 2 runs (140 to 169 atoms): 87 to 92 s each on 16 vCPUs (Intel Xeon).", "RPBE single point on a slab in our DFT code, with a search for lower electronic states, 2 runs (140 to 169 atoms): 33 to 275 s each on 16 vCPUs (AMD EPYC, Intel Xeon).", "searches for saddles and their ends with a learned potential, and not DFT (169 atoms): 19 s on one shared H100.", "rev-vdW-DF2 force constants of an adsorbate by finite differences in our DFT code, 5 runs (169 atoms): 1,158 to 2,954 s each on 16 vCPUs (AMD EPYC, Intel Xeon)."]}